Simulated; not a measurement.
{"formula": "MnNi3", "space_group": "P6_3/mmc", "property": "optical response and colour of a metal", "method": {"name": "r²SCAN", "program": "dft", "known_error": "In our tests on 21 metals, its reflectance near 633 nm missed the measured one by 4 percentage points in the median, but by 19 to 28 in copper, TiN and AuAl₂, and in an earlier test by 38 in VN."}, "notes": ["The spectrum is that of independent particles, without local fields or spin–orbit coupling. The free electrons' damping isn't calculated, but taken as 0.1 eV. The transitions between bands are smeared by 0.1 eV, and their lifetimes, which would smooth peaks and dips, are left out.", "A reflectance is a flat surface's at normal incidence, and the colour is that of its mirror reflection in daylight. They and ε are means over polarisations. The film is free-standing and has that mean ε, and the sunlight is AM1.5G. The sphere is far smaller than the wavelength, and a value for a range is a mean over photon energy. The dip is the lowest clear local minimum from 390 to 750 nm, and its place is only rough.", "These are the figures of the magnetic order that is given, and can change much with that order. The plasma energy and colour can be far off if the moments are false.", "The lowest plasmon is taken as the first energy at which ε₁ rises through zero with an ε₂ under 2, or under 5 if that zero is sharp.", "The remaining notes are on the crystal's structure and ground state.", "r²SCAN can give a metal moments that are too large, or that the real one lacks, and can choose the wrong order."], "structure": {"cell": {"a": 5.036, "c": 4.093}, "sites": [["Mn", "2c", "1/3", "2/3", 0.25], ["Ni", "6h", 0.837, 0.674, 0.25]], "relaxed_in": "r²SCAN", "starting_structure": "a calculated one from the Alexandria database"}, "values": {"unscreened_plasma_energy_of_free_electrons_eV": 5.43, "polarisation_of_plasmon_and_onset": "none, as they are those of the mean ε", "lowest_plasmon_eV": null, "interband_onset_eV": null, "reflectance_percent": {"450 nm": 57, "550 nm": 59, "633 nm": 59, "650 nm": 59}, "permittivity_at_633_nm": {"ε1": -2.1, "ε2": 25}, "dip_in_reflectance": {"wavelength_nm": 440, "reflectance_percent": 56}, "interband_ε2": {"0.5 eV": 29, "0.75 eV": 27, "1 eV": 32, "1.25 eV": 36, "1.5 eV": 28, "2 eV": 24, "3 eV": 18, "5 eV": 7.1}, "plasmonic_quality_−ε1/ε2_at_633_nm": 0.09, "colour_CIELAB": {"L*": 81, "a*": 0, "b*": 1, "C*": 1}, "sunlight_absorbed_by_an_opaque_piece_percent": 37, "daylight_through_a_10_nm_film_percent": 19, "width_of_hyperbolic_range_eV": 0.0, "absorption_of_a_small_sphere_in_water_um2_per_um3": {"400 to 700 nm": 12, "700 to 1350 nm": 4.7}, "mean_interband_ε2_from_800_to_2500_nm": 30}, "ground_state": {"method": "r²SCAN", "program": "dft", "energy_above_hull_meV_per_atom": 32, "magnetic_order": "ferromagnetic"}, "notes_on_the_results": {"notes": ["The free electrons' plasma energy is 5.43 eV (5.4 across c and 5.5 along c). The mean ε₁ first rises through zero at 9.82 eV, but with an ε₂ of 2.2 that is too damped to count as a plasmon. With such a loss a zero counts only if its width is under a fifth of its energy, and this one's width is more than that energy. The mean ε has no plasmon up to 24 eV.", "Up to 8 eV, the mean ε₂ of the transitions between bands has local peaks of 36 at 1.2 eV and 8.3 at 5.2 eV. It is already over 1 at 0.3 eV, the lowest energy that is looked at, so no onset is given.", "At 633 nm, by axis, ε is 0.71 + 26i across c and −7.8 + 23i along c. Depending on the polarisation, it reflects 57% across c and 63% along c, a contrast of 6 points.", "Between 0.5 and 5 eV, a small sphere of it in water absorbs with its most prominent peak at 4.72 eV, where its cross-section for each volume is 82 μm² per μm³ and ε is −1.8 + 5.2i for the polarisation that absorbs most. The sphere's plasmon needs ε₁ near −3.5 and a small ε₂.", "From 1.73 eV to 2.00 eV, ε₁ is negative for one polarisation and positive for another, and that is the widest of several such stretches. But to count as hyperbolic it has to be larger in size than ε₂ in both, and no such range is 0.05 eV wide. Within that stretch it comes nearest at 1.84 eV, where ε is 1.9 + 24i across c and −7.8 + 25i along c.", "The remaining notes are on the crystal's structure and ground state.", "The crystal lies 32 meV per atom above another structure of this formula, a measured one (COD 1523338) in space group Pm-3m."]}, "run_times": {"this_property": ["r²SCAN single point with independent-particle optics (8 atoms, 1,200 k-points, 148 bands, k·p interpolation between the k-points, spin-polarised): 4.7 min on 4 vCPUs (AMD EPYC)."]}}